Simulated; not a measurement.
{"formula": "Na4TlCu3F12", "space_group": "Im-3", "property": "orbital make-up of the electronic states", "method": {"name": "r²SCAN+U (U = 3 eV on Cu), with Löwdin's projections of the states", "program": "our DFT code", "known_error": "In our tests on eleven compounds of Cr to Ni, VASP's U, which acts on other orbitals than our DFT code's, gave the d states 1 to 9 points more of the valence edge, in one made the lowest empty state another band's, and moved the d states' centre up by up to 0.4 eV and the anion's p down by up to 0.6 in the five where those were compared, while another choice of orbitals often changes a share by 10 to 60% of itself."}, "notes": ["Our DFT code projects the states on free atoms' orbitals, made orthogonal by Löwdin's method, and our own script averages over energy, so counts and shares are approximate.", "A shell's centre is the mean energy of the middle 80% of its filled states, over all its element's atoms, and its marks are the means around their 10% and 90% points. Its count includes its share of the bonds, so a formally empty shell has one too.", "What a shell has below the lowest energy that is counted, as in the 2s bands of N, O and F, is left out, so its count can be short.", "Energies are from the Fermi level, and states are counted down to −12 eV, or −17 for Tl 6s. A shell may have gaps between its marks, so its centre is a mean and needn't be a level. Weight in a distant band can pull a mark far out, and the centre too.", "The U lowers the filled states of the shell that it acts on and raises the empty ones, so these figures depend on its size.", "Densities of states are of both spins, and are converged to about 5%, except beside narrow peaks and in dips. Those at the Fermi level are averaged over about 0.1 eV, so beside a steep edge they take in its tail.", "The rest of the states lies in shells that aren't named, such as most elements' outer s, or in no orbital, as between the atoms. Most metals' empty p shells aren't projected on, so their neighbours' counts and shares take in part of that weight.", "These states are calculated without spin–orbit coupling, which would split Tl 6p.", "The remaining notes are on the crystal's structure and ground state.", "r²SCAN+U can choose the wrong magnetic order, or give one to a crystal that really has none."], "caution": "The crystal's structure or ground state is in some doubt; see the notes after the results.", "structure": {"cell": {"a": 8.075}, "sites": [["Na", "8c", 0.25, 0.25, 0.25], ["Tl", "2a", 0, 0, 0], ["Cu", "6b", 0, 0.5, 0.5], ["F", "24g", 0, 0.1595, 0.3363]], "relaxed_in": "r²SCAN+U (U = 3 eV on Cu)", "starting_structure": "a calculated one from the Alexandria database"}, "values": {"filled_shells": {"Tl 6s": {"electrons_per_atom": 1.9, "centre_eV": -1.78, "lower_mark_eV": -4.2, "upper_mark_eV": -0.3}, "Tl 6p": {"electrons_per_atom": 0.4, "centre_eV": -2.52, "lower_mark_eV": -4.5, "upper_mark_eV": -1.6}, "Cu 3d": {"electrons_per_atom": 9.0, "centre_eV": -3.15, "lower_mark_eV": -5.2, "upper_mark_eV": -1.3}, "F 2p": {"electrons_per_atom": 5.7, "centre_eV": -2.55, "lower_mark_eV": -4.5, "upper_mark_eV": -1.3}}, "states_at_the_fermi_level_per_eV_per_atom": 0.76, "mean_states_per_eV_per_atom_in_ranges_from_the_fermi_level": {"−1.5 to 0 eV": 0.72, "−0.3 to 0 eV": 0.5, "0 to 0.3 eV": 0.17, "0 to 1.5 eV": 0.033}, "shares_at_the_fermi_level_percent": {"F 2p": 64, "Cu 3d": 33, "the rest": 2}, "states_at_the_fermi_level_per_eV_per_atom_of_its_element": {"Tl 6s": 0.007, "Tl 6p": 0.037, "Cu 3d": 1.68, "F 2p": 0.81}}, "ground_state": {"method": "r²SCAN+U", "program": "our DFT code", "energy_above_hull_meV_per_atom": 101, "magnetic_order": "ferromagnetic", "kind_of_order_is_decided_in_this_method": false}, "notes_on_the_results": {"notes": ["Within 1.5 eV of the Fermi level the density of states, per eV and atom and averaged over about 0.1 eV, is highest (2.99) at −1.45 eV. It stays above half of that from −1.73 to −1.18 eV, which reaches beyond those 1.5 eV. Within 1.5 eV of the Fermi level it is lowest (0.000) at +1.35 eV.", "The remaining notes are on the crystal's structure and ground state.", "The magnetic order is undecided, since the lowest states are too close to rank with confidence.", "The electrons with a U may settle in several states, and this is the lowest that a search found in this cell.", "The ground state's Fermi level lies less than 0.1 eV below a gap of about 2.7 eV, with 1 hole between them for every 20 atoms. A functional without exact exchange, or a high symmetry, can spread out a carrier that the real crystal traps.", "The crystal comes out as a metal with its U, which suits insulators: a U favours moments, and an order of charges or orbitals that would open a gap can be missed."]}, "run_times": {"this_property": ["Our DFT code, r²SCAN+U single point with density of states (20 atoms, 6×6×6 k-mesh, 12×12×12 k-mesh for the density of states, spin-polarised): 83 s on 16 vCPUs (Intel Xeon)."]}}